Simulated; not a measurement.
{"formula": "Li4Al3Ge3O12Br", "space_group": "P-43n", "property": "piezoelectric response", "method": {"name": "r²SCAN, from the Berry phases and stresses of strained cells, the Born charges and the vibrations at Γ, at 0 K", "program": "dft", "known_error": "In our tests of r²SCAN on three crystals like wurtzite, d₃₃ was 2 to 20% from the measured one, and a soft crystal's coefficients, or those whose electrons' and atoms' parts largely cancel, can be much further off."}, "notes": ["The coefficients are the independent ones of one domain, in Voigt's notation, with x along a and y in the plane of a and b. e is for a held strain, and d for a free crystal. Both change sign in the inverted crystal.", "The remaining notes are on the crystal's structure and ground state.", "The gap in r²SCAN is typically 20 to 30% too narrow, by our tests."], "structure": {"cell": {"a": 8.645}, "sites": [["Li", "8e", 0.1791, 0.1791, 0.1791], ["Al", "6c", 0.25, 0.5, 0], ["Ge", "6d", 0.25, 0, 0.5], ["O", "24i", 0.0971, 0.3621, 0.6384], ["Br", "2a", 0, 0, 0]], "relaxed_in": "r²SCAN", "starting_structure": "a calculated one from the Materials Project"}, "values": {"largest_longitudinal_e_C_per_m2": 0.22, "largest_longitudinal_d_pC_per_N": 2.7, "largest_shear_d_pC_per_N": 4.7, "size_of_hydrostatic_d_pC_per_N": 0.0, "largest_longitudinal_g_mV_m_per_N": 55.9, "largest_thickness_coupling_k2_percent": 0.9, "largest_shear_thickness_coupling_k2_percent": 1.8, "largest_clamped_film_e31f_C_per_m2": 0.19, "largest_harvesting_figure_GPa": 0.74, "e_C_per_m2": {"e14": 0.19}, "d_pC_per_N": {"d14": 4.7}, "elastic_constants_GPa": {"C11": 81.6, "C12": 42.7, "C44": 40.3}}, "ground_state": {"method": "r²SCAN", "program": "dft", "energy_above_hull_meV_per_atom": 2, "magnetic_order": "none"}, "notes_on_the_results": {"notes": ["The longitudinal e is largest in size along [111], at +0.22 C/m². Of that, −0.22 comes from the electrons with the atoms held, and +0.44 from the atoms' shifts, to which the vibration at 818 cm⁻¹ (81% O and 14% Al, by kinetic energy) gives +0.40.", "A plate's most nearly longitudinal thickness vibration has a coupling k² of up to 0.9%, with the plate's normal along [111]. Along it, the static permittivity with the cell held is 5.3, and the stiffness against stretching is 109 GPa. A shear thickness vibration's k² is up to 1.8%, with the normal along [110]. Its motion is along (x, y, z) = (0.00, 0.00, 1.00), with an e of 0.19 C/m² in size and a stiffness at zero field of 40.3 GPa. The static permittivity along that normal is 5.3.", "In a film that its substrate holds in the plane, the transverse coefficient e₃₁,f, which is the charge on its faces for a stretch in the plane, is up to 0.19 C/m² in size, with the film's normal along [001]. With that normal, e₃₁,f is −0.19 C/m² for a stretch along (x, y, z) = (0.71, −0.71, 0.00), against +0.19 for one across that. Of the −0.19, +0.19 comes from the electrons with the atoms held, and −0.38 from the atoms' shifts, to which the vibration at 818 cm⁻¹ (81% O and 14% Al, by kinetic energy) gives −0.34. The harvesting figure e₃₁,f²/ε is up to 0.74 GPa, with the normal along [001], where the film's relative permittivity is 5.3.", "In size, the largest longitudinal d is 2.7 pC/N, along [111]. The largest voltage coefficient g of a plate with electrodes on its faces, which is d over the free crystal's permittivity, both along its normal, is 55.9 mV m/N, along [111]. The largest shear coefficient of any cut is 4.7 pC/N in size, with the field along [001], and the shear in the plane normal to the field. The crystal isn't polar, so an equal pressure on all sides gives no polarisation."]}, "run_times": {"this_property": ["r²SCAN DFPT Γ-point phonons, permittivity and Born charges with their ground state (46 atoms, 3×3×3 k-mesh, further k-points of its own for the field's response): 92 s on 16 vCPUs (AMD EPYC).", "r²SCAN single point with Berry-phase polarisation (46 atoms, 3×3×3 k-mesh): 25 s on 4 vCPUs (AMD EPYC).", "r²SCAN single point with Berry-phase polarisation, 2 runs (46 atoms, 3×3×3 k-mesh): 12 s each on 16 vCPUs (AMD EPYC).", "Together these used 33 vCPU-minutes."]}}